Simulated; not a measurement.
{"formula": "CoSnO3", "space_group": "R3c", "property": "refractive index and optical absorption", "method": {"name": "r²SCAN+U by independent particles, moved to HSE06's gap, without excitons, local fields, phonons or spin–orbit coupling", "program": "dft", "known_error": "We have no test on magnets, and in our tests on 54 other crystals with direct gaps over 1.2 eV, it missed the refractive index measured below the gap by 3% on average."}, "notes": ["In a magnet one shift for all transitions is crude, and those within an ion's own shell, which colour many such crystals, are missing.", "The onsets share the error of HSE06's gap. In our tests on 44 magnetic insulators of 3d metals, HSE06 missed the measured gap, mostly an edge of absorption, by 0.7 eV on average, and was usually too wide.", "The remaining notes are on the crystal's structure and ground state.", "In our tests on oxides, the gap in r²SCAN with a U missed measured ones by 0.5 eV on average, and was about as often too wide as too narrow.", "r²SCAN+U can choose the wrong magnetic order, or give one to a crystal that really has none."], "structure": {"cell": {"a": 5.285, "c": 13.996}, "sites": [["Co", "6a", 0, 0, 0], ["Sn", "6a", 0, 0, 0.2128], ["O", "18b", 0.0382, 0.3601, 0.2796]], "relaxed_in": "r²SCAN+U (U = 2.3 eV on Co)", "starting_structure": "a calculated one from the Alexandria database"}, "values": {"refractive_index_at_long_wavelengths": 2.04, "electronic_permittivity": 4.15, "refractive_index_at_589_nm": 2.1, "refractive_index_at_589_nm_by_polarisation": {"across c": 2.12, "along c": 2.05}, "birefringence_at_long_wavelengths": 0.052, "birefringence_at_589_nm": 0.063, "abbe_number": null, "onset_of_direct_absorption_at_1_per_μm_eV": 3.15, "onset_above_band_gap_eV": 0.85, "onset_of_direct_absorption_at_10_per_μm_eV": 4.35, "direct_absorption_at_589_nm_per_μm": 0, "efficiency_of_an_ideal_solar_cell_0.5_μm_thick_by_direct_absorption_percent": 4.1}, "ground_state": {"method": "r²SCAN+U", "program": "dft", "energy_above_hull_meV_per_atom": 11, "magnetic_order": "antiferromagnetic"}, "notes_on_the_results": {"notes": ["Every transition is moved up by 0.75 eV, which makes the least direct gap 2.40 eV, as in HSE06. The band gap in HSE06 is 2.31 eV, and without phonons nothing is absorbed between the two.", "The transition across r²SCAN+U's least direct gap, at Γ, is weak: its Kane energy 2|p|²/m is 0.11 eV, as a mean over polarisations (0.16 across c and 0.00 along c). That is summed over the 2 transitions within about 0.03 eV of the lowest. The first transition at that point whose mean Kane energy is 1 eV or more lies 0.73 eV higher.", "Direct absorption that is under 1 per μm, but can still matter in a thick piece, begins at the least direct gap of 2.40 eV.", "Some polarisation reaches 1 per μm at 3.12 eV, and at 3.63 eV all of them do, a spread of 0.51 eV. By axis, it is first reached at 3.12 eV across c and 3.63 eV along c.", "Up to 9 eV, the mean ε₂, smoothed, has a peak of 4.2 at 7.0 eV.", "The mean index rises by 0.0514 from 656 to 486 nm, for an Abbe number of 21.3, which doesn't count, since the crystal absorbs at or near those wavelengths.", "Sunlight (AM1.5G) offers 8.8 mA/cm² above the band gap of 2.31 eV, of which a film 500 nm thick on a mirror, with no reflection at its front, absorbs 2.3 by direct transitions. With only the radiative loss of a perfect absorber with that gap, a film's efficiency would be 4.1%."]}, "run_times": {"this_property": ["HSE06 single point with band energies (10 atoms, 4×4×4 k-mesh, bands at 1 k-point, spin-polarised): 38 s on 16 vCPUs (AMD EPYC).", "r²SCAN+U single point with independent-particle optics, 2 runs (10 atoms, 7×7×7 k-mesh, spin-polarised): 72 s (1 k-point for the optics, 25 empty bands) and 22 min (37 empty bands) on 4 vCPUs (AMD EPYC).", "Together these used 1.7 vCPU-hours."]}}